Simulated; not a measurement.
{"formula": "Ba5(BO3)3F", "space_group": "Pnma", "property": "lattice thermal conductivity", "of": {"temperature_K": 600}, "method": {"name": "the phonons' Boltzmann equation with three-phonon, four-phonon and isotope scattering, and wave-like tunnelling between branches, on forces from r²SCAN", "program": "The DFT code, phono3py 4.13 and FourPhonon 1.3, with our own scripts for the force constants", "known_error": "In our tests near 300 K, some in PBEsol, crystals that were too anharmonic for this method or had imaginary modes came out at 0.3 to 4 times the measured value."}, "notes": ["An element's sites are numbered in the order in which the structure lists them.", "Wavevectors q are in the reciprocal axes of the conventional cell.", "The remaining notes are on the crystal's structure and ground state.", "The gap in r²SCAN is typically 20 to 30% too narrow, by our tests."], "caution": "Some of these results are doubtful; see the notes after them.", "structure": {"cell": {"a": 7.634, "b": 14.835, "c": 10.304}, "sites": [["Ba", "4c", 0.2125, 0.25, 0.021], ["Ba", "8d", 0.0258, 0.6103, 0.2525], ["Ba", "8d", 0.2463, 0.1194, 0.3739], ["B", "4c", 0.2212, 0.25, 0.6145], ["B", "8d", 0.1986, 0.0403, 0.0602], ["O", "4c", 0.067, 0.25, 0.5452], ["O", "4c", 0.2194, 0.25, 0.7493], ["O", "4c", 0.3801, 0.25, 0.5507], ["O", "8d", 0.0919, 0.0892, 0.1429], ["O", "8d", 0.2211, 0.0374, 0.6048], ["O", "8d", 0.2252, 0.0681, 0.9332], ["F", "4c", 0.3958, 0.25, 0.2356]], "relaxed_in": "r²SCAN", "starting_structure": "a measured one from the Crystallography Open Database"}, "values": {"conductivity_W_per_m_K": null}, "ground_state": {"method": "r²SCAN", "program": "dft", "energy_above_hull_meV_per_atom": 0, "magnetic_order": "none"}, "notes_on_the_results": {"notes": ["The conductivity isn't settled, since at 600 K the calculated widths of its phonons are on average 10.7% of their frequencies, and we trust this perturbation theory only up to 8%. Without four-phonon scattering, whose calculated rates are unsure once they are so high, the mean width would be 6.0%. The fitted force constants give no imaginary phonon.", "The solution itself came to 0.69 W/(m K), as a mean over directions. That and the figures below may be far off, and count as no values. In our tests, crystals that were too anharmonic mostly came out at 0.4 to 0.9 times their measured conductivities, but CuI at 4 times. The force constants were fitted to the forces in 36 randomly displaced supercells, with Born charges found by perturbation theory with r²SCAN.", "By direction, the solution came to 0.68 W/(m K) along a, 0.65 along b and 0.73 along c.", "The heat capacity is 2.27 MJ/(m³ K). In displacements as large as classical thermal motion's, the cubic forces are 21% of the harmonic ones. The strongest bonds set that figure, which says little of a loosely held atom. Over all the modes, most of which carry little heat, the phonons' widths are on average 10.7% of their frequencies, and would be 6.0% without four-phonon scattering. Four-phonon collisions make 24% of the scattering of those that carry the heat.", "Half of the heat is carried by phonons below 35 cm⁻¹, and nine tenths below 127, in a spectrum that reaches 1303 and whose widest gap runs from 918 to 1201. Half is carried by free paths of over 4.6 nm, in modes that hold 0.53% of the heat capacity. Half is carried by phonons that are faster than 1.8 km/s, and half by those that live longer than 2.5 ps. These medians follow whichever modes still carry the heat, so more scattering can raise them.", "By frequency, in steps of 50 cm⁻¹ from zero, the shares of the heat are 63, 21, 8, 1, 1 and 2%, with 3% above 300. By branch, counted from the lowest at each wavevector, the first 6 carry 21, 30, 3, 5, 2 and 2%, and the other 210 together 38%.", "These are the 8 modes with the largest shares of the heat on this mesh of 45 wavevectors, each with its number of equivalent wavevectors, its frequency, speed and lifetime, and their joint share: branch 2 at q = (0, 1/3, 0), ×2, 16 cm⁻¹, 2.1 km/s, 12 ps, 5.5%; branch 2 at q = (1/5, 0, 0), ×2, 18 cm⁻¹, 2.2 km/s, 9.4 ps, 5.3%; branch 2 at q = (0, 0, 1/3), ×2, 23 cm⁻¹, 2.0 km/s, 7.0 ps, 4.3%; branch 9 at q = (0, 0, 1/3), ×2, 55 cm⁻¹, 3.4 km/s, 2.2 ps, 4.1%; branch 1 at q = (1/5, 0, 0), ×2, 18 cm⁻¹, 1.9 km/s, 9.0 ps, 4.0%; branch 1 at q = (1/5, 1/3, 0), ×4, 22 cm⁻¹, 2.0 km/s, 4.9 ps, 3.9%; branch 2 at q = (1/5, 1/3, 0), ×4, 27 cm⁻¹, 2.1 km/s, 4.0 ps, 3.6%; branch 2 at q = (1/5, 1/3, 1/3), ×8, 35 cm⁻¹, 1.9 km/s, 2.5 ps, 3.5%. The modes nearest Γ also stand for the longer waves that the mesh misses, so their shares, and those of the lowest frequencies, depend on the mesh. The four-phonon rates are sampled at random, so the lifetime and share of a mode that is scattered mostly that way can be far off.", "It would be 12% higher without four-phonon scattering, 2% higher with one isotope of each element, and the same by relaxation times. Tunnelling between modes gives 66% of it, or 0.45 W/(m K), which is left out of the shares of the heat above. Our own correction for the longest sound waves, which phono3py's mesh samples poorly, gives 8% of the conductivity. In grains of 100 nm, whose walls scatter every phonon, it is 0.67 W/(m K), or 97% as much. That includes 0.45 W/(m K) of tunnelling, which was calculated again with the walls' scattering added to the modes' widths. Of the heat in those grains, tunnelling aside, half is carried below 37 cm⁻¹ and nine tenths below 132, and the lowest three branches carry 51%. With tunnelling, the conductivity within such a grain is 0.66 W/(m K) along a, 0.63 along b and 0.71 along c. Tunnelling isn't calculated again for the mean values without four-phonon scattering and with one isotope of each element, but is held at 0.45 W/(m K).", "By the fitted force constants, the lowest optical mode at Γ is 23 cm⁻¹, with 71% of its kinetic energy on Ba (61% on Ba3) and 19% on O; and the lowest mode of the waves that double the cell, at q = (0, 1/2, 0), is 19 cm⁻¹, moving the atoms mostly along c, with 77% of its kinetic energy on Ba (37% on Ba3 and 26% on Ba2) and 17% on O. Under 40 cm⁻¹ the fit can be off by tens of cm⁻¹, and can hide a weak instability. A mode can be low because its atoms are heavy, so these shares needn't show which atom is held most loosely.", "At 600 K its phonons are strongly damped. Heat then also shifts their frequencies, which is left out, and can change the value by a third or more.", "A separate calculation of its harmonic spectrum, by frozen waves, found no imaginary mode at its own wavevectors."]}, "run_times": {"this_property": ["Drawing of randomly displaced supercells: 7 s on 4 vCPUs (AMD EPYC).", "r²SCAN single point, 40 runs: from 12 s (216 atoms, 1 k-point) to 2.3 min (360 atoms, 1 k-point) on 16 vCPUs, summing to 43 min.", "r²SCAN DFPT permittivity and Born charges with their ground state (72 atoms, 12 k-points, further k-points of its own for the field's response): 64 s on 16 vCPUs (AMD EPYC).", "phono3py and FourPhonon, phonon Boltzmann transport with three-phonon scattering and randomly sampled four-phonon processes, after a fit of force constants to given forces (72 atoms, 45 three-phonon q-points): 16 min on 16 vCPUs (AMD EPYC).", "Together these used 16 vCPU-hours."]}}